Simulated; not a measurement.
{"formula": "Eu(SeO3)Br", "space_group": "Pnma", "property": "effective masses", "method": {"name": "r²SCAN without spin–orbit coupling or phonons, as the bare bands' conductivity masses, averaged over each edge's carriers at 300 K", "program": "The DFT code and BoltzTraP2 26.3.1"}, "notes": ["A carrier's mass is the harmonic mean over directions.", "The distance to the next band is the least at one k-point, among the states within 0.1 eV of the edge.", "The masses are averaged over magnetic domains.", "Spin–orbit coupling on its heavy atoms can change the masses markedly.", "The moments are held in their order, which a real crystal may have lost at 300 K. Another order, even of nearly the same energy, can halve or double a heavy mass.", "Values are capped at 50 mₑ. A heavier mass is only rough, and the interpolation's noise can make it far too light.", "The remaining notes are on the crystal's structure and ground state.", "r²SCAN puts Eu's filled 4f levels too high, which narrows the gap of a compound of divalent Eu or closes it, and its volume can be 5% too small. It also binds trivalent Eu too weakly, by about 0.6 eV for each Eu atom beyond its usual error, in our test against measurement.", "Beside the open 4f shell of trivalent Ce, Eu or Yb, the gap in r²SCAN usually opens at the 4f levels, and was 4 to 8 times too narrow in our tests on five oxides.", "r²SCAN can choose the wrong magnetic order, or give one to a crystal that really has none."], "caution": "Some of these results are doubtful; see the notes after them.", "values": {"electron_mass_mₑ": "over 50", "electron_masses_by_direction_mₑ": {"along a": 48, "along c": "over 50", "along b": "over 50"}, "electron_density_of_states_mass_mₑ": 21, "effective_density_of_conduction_states_at_300_K_per_cm3": 2.4e+21, "distance_to_the_next_conduction_band_of_its_spin_eV": 0.0, "hole_mass_mₑ": 17, "hole_masses_by_direction_mₑ": {"along a": 12, "along b": 21, "along c": 22}, "hole_density_of_states_mass_mₑ": 13, "effective_density_of_valence_states_at_300_K_per_cm3": 1.2e+21, "distance_to_the_next_valence_band_of_its_spin_eV": 0.0}, "structure": {"cell": {"a": 7.508, "b": 7.079, "c": 9.171}, "sites": [["Eu", "4c", 0.1126, 0.25, 0.0295], ["Se", "4c", 0.2222, 0.25, 0.6352], ["Br", "4c", 0.4644, 0.25, 0.1737], ["O", "4c", 0.2612, 0.25, 0.8156], ["O", "8d", 0.1368, 0.575, 0.0738]], "relaxed_in": "r²SCAN", "starting_structure": "a guess, made by putting other elements into another crystal's structure, and relaxing or resizing it with learned potentials"}, "ground_state": {"method": "r²SCAN", "program": "dft", "energy_above_hull_meV_per_atom": 0, "magnetic_order": "antiferromagnetic", "kind_of_order_is_decided_in_this_method": false}, "notes_on_the_results": {"notes": ["Electrons: 48.3 mₑ along a, 51 along c and 82 along b, with a harmonic mean of 57. Their density-of-states mass, with all bands and valleys, is 21.1 mₑ. At the edge's own wavevector, the next band of its spin lies 0.03 eV higher. Among the states within 0.1 eV of the edge, that vertical distance falls to zero.", "The gap of these bands, 0.39 eV, is well under HSE06's, 2.26, so their edges may be other states than the real ones, or have other shapes.", "The magnetic cell is twice as large as the crystal's primitive cell. That folds the bands, so the next band can be the same one, brought from another wavevector.", "The remaining notes are on the crystal's structure and ground state.", "Its Eu has a moment of about 6 μB, which marks it as trivalent, or nearly so. The real trivalent ion has no moment in its ground state, since its orbital moment, which is left out here, cancels its spin. r²SCAN also puts its one empty majority-spin 4f level at or just above the Fermi level, which closes any real gap or makes it far too narrow.", "The magnetic order is undecided, since the states that were compared may fill their orbitals differently.", "In its magnetic order, a distortion strains the crystal by up to 0.2% and shifts atoms by up to 0.03 Å, which is averaged out in the structure that is given."], "on_the_method": {"known_error": "We have no test on magnets or on bands as narrow as its electrons' and holes', whose masses depend strongly on the functional, and whose real carriers often hop as small polarons."}}, "run_times": {"this_property": ["r²SCAN single point with band energies, 8 runs (48 atoms, 48 k-points, spin-polarised): from 81 s (bands at 20 k-points) to 12 min (bands at 151 k-points) on 16 vCPUs, summing to 35 min.", "BoltzTraP2, band interpolation and Boltzmann transport (48 atoms, 44 bands, 143 irreducible k-points): 6 s on 4 vCPUs (Intel Xeon).", "Together these used 9.4 vCPU-hours."]}}